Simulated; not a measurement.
{"formula": "Bi2AlS4Br", "space_group": "C2/m", "property": "effective masses", "method": {"name": "r²SCAN+rVV10 without spin–orbit coupling or phonons, as the bare bands' conductivity masses, averaged over each edge's carriers at 300 K", "program": "The DFT code and BoltzTraP2 26.3.1", "known_error": "Without spin–orbit coupling, masses in compounds of Tl, Pb, Bi, Po or At can be far off, and in our tests on two lead chalcogenides were about four times the measured ones or more."}, "notes": ["A carrier's mass is the harmonic mean over directions.", "The distance to the next band is the least at one k-point, among the states within 0.1 eV of the edge.", "Spin–orbit coupling on its heavy atoms can change the masses markedly.", "Coordinates of k are in the reciprocal axes of the conventional cell.", "The remaining notes are on the crystal's structure and ground state.", "Without spin–orbit coupling, the gap in r²SCAN+rVV10 of a compound of Pb, Bi or Po can be far wider than the real one, as it is in PbTe and Bi₂Te₃.", "With spin–orbit coupling a gap in r²SCAN+rVV10 is usually too narrow, so it needn't be nearer the real one than the gap without."], "caution": "Some of these results are doubtful; see the notes after them.", "structure": {"cell": {"a": 12.077, "b": 3.778, "c": 9.362, "beta": 117.27}, "sites": [["Bi", "4i", 0.2063, 0, 0.7574], ["Al", "2a", 0, 0, 0], ["S", "4i", 0.1529, 0, 0.2757], ["S", "4i", 0.3903, 0, 0.057], ["Br", "2d", 0, 0.5, 0.5]], "relaxed_in": "r²SCAN+rVV10", "starting_structure": "a calculated one, made by putting other elements into a structure from the Materials Project or the Crystallography Open Database and relaxing it with the learned potential PET-OMat"}, "values": {"electron_mass_mₑ": 0.45, "electron_masses_by_direction_mₑ": {"along b": 0.31, "at 13° from the normal to the bc plane": 0.45, "at 13° from c": 0.91}, "electron_mass_within_layers_mₑ": 0.39, "electron_density_of_states_mass_mₑ": 0.94, "effective_density_of_conduction_states_at_300_K_per_cm3": 2.3e+19, "conduction_bottom_at": "near k = (0.33, 0, −0.47)", "distance_to_the_next_conduction_band_eV": 0.43, "hole_mass_mₑ": 0.81, "hole_masses_by_direction_mₑ": {"at 16° from the normal to the bc plane": 0.55, "along b": 0.62, "at 16° from c": 3.4}, "hole_mass_within_layers_mₑ": 0.58, "hole_density_of_states_mass_mₑ": 1.7, "effective_density_of_valence_states_at_300_K_per_cm3": 5.4e+19, "valence_top_at": "Γ", "distance_to_the_next_valence_band_eV": 0.24}, "ground_state": {"method": "r²SCAN+rVV10", "program": "dft", "energy_above_hull_meV_per_atom": 17, "magnetic_order": "none"}, "notes_on_the_results": {"notes": ["With spin–orbit coupling the valence top is at a point near k = (0.4, 0, −0.4), so the holes' masses may differ from these."]}, "run_times": {"this_property": ["r²SCAN+rVV10 single point with band energies, 2 runs (8 atoms, 54 k-points): 10 s (bands at 85 k-points) and 10 s (bands at 2 k-points) on 4 vCPUs (Intel Xeon).", "r²SCAN+rVV10 single point with band energies, 4 runs (8 atoms, 54 k-points): from 8 s (bands at 279 k-points) to 12 s (bands at 320 k-points) on 16 vCPUs (Intel Xeon), summing to 40 s.", "BoltzTraP2, band interpolation and Boltzmann transport (8 atoms, 4 bands, 585 irreducible k-points): 6 s on 4 vCPUs (AMD EPYC).", "Together these used 12 vCPU-minutes."]}}